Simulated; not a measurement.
{"formula": "MgAu8In2", "space_group": "C2/m", "property": "plasma frequency and Fermi velocity", "method": {"name": "r²SCAN", "program": "The DFT code and BoltzTraP2 26.3.1", "known_error": "In our tests on 28 metals, its plasma frequencies missed the measured ones by 13% in the median and were mostly too high, most of all in the magnets Fe and FeSn, at 1.7 and 2.6 times the measured."}, "notes": ["BoltzTraP2 interpolated the bands from 6959 irreducible k-points. The sums over the Fermi surface are at 300 K, without spin–orbit coupling. The plasma frequency is Drude's, unscreened. All electrons are taken to have one mean free path λ, which isn't calculated. Correlations that make electrons heavier are left out."], "values": {"plasma_frequency_eV": 6.42, "rms_fermi_velocity_1e5_m_per_s": 10.9, "resistivity_times_mean_free_path_1e-16_ohm_m2": 13.5, "lowest_plasma_frequency_eV": 5.7, "highest_plasma_frequency_eV": 7.01, "resistivity_times_mean_free_path_along_best_axis_1e-16_ohm_m2": 11.4, "resistivity_times_mean_free_path_along_worst_axis_1e-16_ohm_m2": 16.8}, "structure": {"cell": {"a": 15.441, "b": 4.073, "c": 6.705, "beta": 107.86}, "sites": [["Mg", "2a", 0, 0, 0], ["Au", "4i", 0.0885, 0, 0.4481], ["Au", "4i", 0.1727, 0, 0.9194], ["Au", "4i", 0.3588, 0, 0.8], ["Au", "4i", 0.4603, 0, 0.2566], ["In", "4i", 0.2845, 0, 0.3437]], "relaxed_in": "r²SCAN", "starting_structure": "a calculated one from the Alexandria database"}, "ground_state": {"method": "r²SCAN", "program": "dft", "energy_above_hull_meV_per_atom": 24, "magnetic_order": "none"}, "notes_on_the_results": {"notes": ["The plasma frequency is 7.01 eV at 15° from [101], 6.49 along b and 5.70 at 23° from c, with a root mean square of 6.42. On their own k-mesh, these sums have 0.24 states per eV and atom at the Fermi level.", "The resistivity times λ is 11.4 × 10⁻¹⁶ Ω m² at 13° from [101], 13.3 along b and 16.8 at 20° from c, with a harmonic mean of 13.5.", "The remaining notes are on the crystal's structure and ground state.", "Another structure of this formula, one from Alexandria in space group Immm, lies 11 meV per atom below the crystal."]}, "run_times": {"this_property": ["r²SCAN single point with band energies, 18 runs (11 atoms, 240 k-points): from 25 s (bands at 121 k-points) to 61 s (bands at 869 k-points) on 16 vCPUs (Intel Xeon), summing to 13 min.", "BoltzTraP2, band interpolation and Boltzmann transport, 4 runs (11 atoms, 6 bands): from 13 s (313 irreducible k-points) to 38 s (2,471 irreducible k-points) on 4 vCPUs (Intel Xeon), summing to 81 s.", "BoltzTraP2, band interpolation and Boltzmann transport (11 atoms, 6 bands, 6,959 irreducible k-points): 2.5 min on 32 vCPUs (AMD EPYC).", "Together these used 5.0 vCPU-hours."]}}